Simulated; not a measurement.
{"formula": "Hf2PdCu3", "space_group": "P4mm", "property": "a calculation that gave no result", "of": {"calculation": "magnetocrystalline anisotropy", "settings": {"functional": "r2SCAN", "self-consistent": false}}, "method": {"name": "magnetocrystalline anisotropy, for the crystal as relaxed in r²SCAN", "program": "dft"}, "caution": "The crystal's structure or ground state is in some doubt; see the notes after the results.", "structure": {"cell": {"a": 3.338, "c": 8.297}, "sites": [["Hf", "1a", 0, 0, 0], ["Hf", "1b", 0.5, 0.5, 0.4961], ["Pd", "1a", 0, 0, 0.667], ["Cu", "1a", 0, 0, 0.3217], ["Cu", "1b", 0.5, 0.5, 0.1719], ["Cu", "1b", 0.5, 0.5, 0.8353]], "relaxed_in": "r²SCAN", "starting_structure": "a calculated one from the Open Quantum Materials Database"}, "ground_state": {"method": "r²SCAN", "program": "dft", "energy_above_hull_meV_per_atom": 26, "magnetic_order": "ferromagnetic", "kind_of_order_is_decided_in_this_method": false}, "notes_on_the_results": {"notes": ["The anisotropy is not settled, since the spins' response to spin–orbit coupling could not be solved.", "The remaining notes are on the crystal's structure and ground state.", "The magnetic order is undecided, since a rougher run with opposed spins, which are slight within the atomic spheres, ended near or below parallel spins and wasn't followed up. DFT often gives a metal weak moments that the real one lacks, so this one's may not be real."]}, "run_times": {"this_calculation": ["r²SCAN single point with force-theorem magnetic anisotropy, stopped by an error (6 atoms, 432 k-points, spin-polarised): 37 s on 16 vCPUs (AMD EPYC)."]}}